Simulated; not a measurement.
{"formula": "Zr2Si", "space_group": "I4/mcm", "property": "phonon-limited electrical resistivity", "method": {"name": "Harmonic phonons and their coupling to the electrons by linear response in r²SCAN, without spin–orbit coupling, and then the Boltzmann equation, whose result our own script scales to the converged plasma energy", "program": "dft", "known_error": "In our tests it gave 0.35 to 1.6 times the measured resistivities of 37 compounds, and typically 0.85 times."}, "notes": ["The mesh of phonons stands for a supercell 16 Å wide. The electrons' smearing of 0.4 eV, with which the phonons were calculated, can hide a weak charge-density wave.", "The resistivity that is given without an axis is the inverse of the conductivity's mean over directions, the mean free path is a mean too, and the plasma energy a root mean square.", "In our tests on 20 superconductors, λ in r²SCAN was typically 1.5 times the value inferred from experiment."], "values": {"resistivity_300K_microohm_cm": 20, "resistivity_by_axis_300K_microohm_cm": {"a": 31, "c": 12}, "resistivity_rise_300K_percent_per_K": 0.38, "resistivity_77K_microohm_cm": 2.4, "resistivity_of_8nm_wire_along_best_of_three_axes_300K_microohm_cm": 20, "current_weighted_mean_free_path_300K_nm": 9.9, "drude_lifetime_300K_fs": 19, "electronic_thermal_conductivity_by_wiedemann_franz_300K_W_per_m_K": 36, "plasma_energy_eV": 3.5, "plasma_energy_by_axis_eV": {"a": 2.8, "c": 4.7}, "root_mean_square_fermi_speed_1e6_m_per_s": 0.46, "states_of_both_spins_at_fermi_level_per_eV_per_atom": 0.43, "electron_phonon_coupling_lambda": 0.23, "transport_electron_phonon_coupling": 0.24, "phonon_energy_below_which_half_of_the_transport_coupling_lies_meV": 21, "phonon_energy_below_which_half_of_the_resistivity_at_77K_lies_meV": 20}, "measured": ["Measured: resistivity 49.4 μΩ cm (tetragonal)."], "structure": {"cell": {"a": 6.628, "c": 5.298}, "sites": [["Zr", "8h", 0.1575, 0.6575, 0], ["Si", "4a", 0, 0, 0.25]], "relaxed_in": "r²SCAN", "starting_structure": "a measured one from the Crystallography Open Database"}, "ground_state": {"method": "r²SCAN", "program": "dft", "energy_above_hull_meV_per_atom": 0, "magnetic_order": "none"}, "notes_on_the_results": {"notes": ["In μΩ cm, the resistivity is 1207 times the transport coupling, λ_tr, over the square of the plasma energy in eV, times 0.93 for how fully 300 K excites the phonons, and times 0.93 for the rest: the current favours the states that scatter least, and the bands change within kT of the Fermi level. The rise with temperature and the value at 77 K are by Ziman's formula, which at 77 K lay 10 to 80% above the full Boltzmann equation in our tests.", "The wire is a square one along c, the best of three directions at right angles, whose walls scatter every electron diffusely. Wires in other directions may differ: in our two tests on cubic metals, they gave up to 7% more in NiAl, and about twice as much in ReO₃.", "The mean free path isn't scaled to the converged plasma energy, and its convergence with the mesh for the Fermi surface wasn't checked. With an eighth of the points on the mesh for the Fermi surface, the resistivity comes out 14% higher, and changes by up to 18% along single directions, and the wire's differs by 13%. That is usually mostly the coarser mesh's own error, and no error bar. The density of states on the mesh for the Fermi surface is 5% above the converged one, so λ is probably about as much too high. The phonons' own mesh wasn't refined. The phonons were calculated directly at none of the wavevectors that would double the primitive cell, so an instability there could be missed."]}, "run_times": {"this_property": ["r²SCAN single point, 2 runs (6 atoms): 4 s (96 k-points) and 8 s (768 k-points) on 4 vCPUs (AMD EPYC).", "r²SCAN relaxation (6 atoms, 7×7×7 k-mesh, 3 steps): 8 s on 4 vCPUs (AMD EPYC).", "r²SCAN relaxation (6 atoms, 768 k-points, 4 steps): 6 s on 16 vCPUs (AMD EPYC).", "r²SCAN DFPT electron–phonon coupling with its ground state, Boltzmann resistivity and Eliashberg equations (6 atoms, 6×6×6 k-mesh, 3×3×3 q-mesh, 16×16×16 fine k- and q-mesh): 44 min on 16 vCPUs (AMD EPYC).", "Together these used 12 vCPU-hours."]}}